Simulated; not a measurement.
{"formula": "MgGeTeO6", "space_group": "P-31c", "property": "point defect", "of": {"defect": "Co on Mg's site"}, "method": {"name": "r²SCAN supercell at one k-point, searched from several starting structures in PBEsol, relaxed in VASP, given its energies by single points in our DFT code, corrected for its size, and set against HSE06's band edges", "program": "VASP 6.6.1 for the supercells' structures, with our DFT code for their energies, our DFT code for the band edges and the permittivity, and pydefect 0.10.1 for the correction", "known_error": "Twenty-nine levels of Ti to Cu, nearly all in tetrahedral semiconductors, were 0.2 eV from measured ones on average, but both in gaps of over 3.5 eV were 0.8 too high; formation energies were 0.5 eV off for Schottky and Frenkel pairs, nearly all in halides, and a like calculation of neutral oxygen vacancies was 0.8 eV off. All those tests but the oxygen vacancies' had VASP's energies for the supercells, and not our DFT code's. The cells weren't relaxed again in our DFT code, which would usually change the energies only slightly. A capture's relaxation and emission peak are more sensitive to that."}, "notes": ["Charges from +3 to −1 were calculated, in a supercell of 72 atoms whose images lie 9.9 Å apart. There, at one mean-value k-point, away from Γ, VASP relaxed 24 defect structures with PBEsol, and then, with r²SCAN, the best at each charge that the defect held. A relaxation stops, often at its first step in the second functional, once it is predicted to gain under 4 meV more in the first or 8 meV in the second, and that gain is counted. One that runs out of steps may have up to 50 meV left. The size correction (after Kumagai and Oba) uses a static permittivity of 7.8 to 10.6 by axis.", "The remaining notes are on the crystal's structure and ground state.", "The gap in r²SCAN is typically 20 to 30% too narrow, by our tests."], "caution": "Some of these results are doubtful; see the notes after them.", "values": {"host_band_gap_eV": 4.73, "stable_charges": [3, 2, 1, 0], "transition_levels": [{"charges": "+3/+2", "above_valence_band_eV": 0.02, "below_conduction_band_eV": 4.71}, {"charges": "+2/+1", "above_valence_band_eV": 0.61, "below_conduction_band_eV": 4.12}, {"charges": "+1/0", "above_valence_band_eV": 1.78, "below_conduction_band_eV": 2.95}], "formation_energy_with_fermi_level_at_valence_band_top_eV": {"+3": -1.77, "+2": -1.75, "+1": -1.13, "0": 0.65, "-1": 5.71}, "formation_energy_with_fermi_level_in_mid_gap_eV": 0.65, "growth_for_these_energies": {"chemical_potentials_from_elements_at_0_K_eV": {"Co": -1.84, "Mg": -5.34}, "in_equilibrium_with": ["solid GeO₂ from the Materials Project", "solid Co₃O₄ from the Materials Project", "solid Mg₃TeO₆ from the Materials Project", "solid Mg₂Te₃O₈ from the Materials Project"]}, "unpaired_electrons": {"+3": 2, "+2": 5, "+1": 4, "0": 3}, "capture_of_a_carrier": {"charge_before": 1, "captures": "electron", "zero_phonon_line_eV": 2.95, "relaxation_energy_eV": 0.66, "mean_phonon_energy_meV": 77, "huang_rhys_factor": 8.6, "classical_barrier_to_nonradiative_capture_eV": 1.97, "emission_peak_if_radiative_eV": 2.29, "emission_width_at_300_K_eV": 0.56}}, "structure": {"cell": {"a": 4.969, "c": 9.096}, "sites": [["Mg", "2b", 0, 0, 0], ["Ge", "2c", "1/3", "2/3", 0.25], ["Te", "2d", "2/3", "1/3", 0.25], ["O", "12i", 0.0045, 0.359, 0.1354]], "relaxed_in": "r²SCAN", "starting_structure": "a calculated one from the Alexandria database"}, "ground_state": {"method": "r²SCAN", "program": "our DFT code", "energy_above_hull_meV_per_atom": 0, "magnetic_order": "none"}, "notes_on_the_results": {"notes": ["Aligned by the mean electrostatic potential, HSE06's valence-band top lies 0.92 eV below r²SCAN's, and its conduction-band bottom 0.32 eV above r²SCAN's, whose gap is 3.49 eV with the supercell's settings. These values leave out spin–orbit coupling, which hardly changes the ground state's gap. Unless it is said below, a deep level stays put while those edges move, so its depth changes by that edge's shift.", "The formation energies and levels are from single points in our DFT code with r²SCAN, at the same k-point, on the structures that VASP relaxed: the perfect cell's and the defect's at charges of +3, +2, +1, 0 and −1. The elements' energies are our DFT code's too, as the chemical potentials are. The structures, the spins, the orbitals that decide which states count and the relaxation that follows a capture are VASP's. So are r²SCAN's own gap and band edges above, and the energy by which the perfect crystal traps a carrier, which therefore compares only roughly with the energies here.", "No negative state was found to be stable in the gap (though the crossing (0/−1) lies only 0.33 eV inside the conduction band).", "At a charge of +1, with four unpaired electrons and 79% of the atoms' spin on one Co, it has 6 O at 2.09 Å, where Mg had 6 O at 2.16 Å. At a charge of 0, with three unpaired electrons and 92% of the atoms' spin on one Co, it has 6 O at 2.15 Å, where Mg had 6 O at 2.16 Å. At a charge of +2, with five unpaired electrons and 65% of the atoms' spin on one Co, it has 6 O at 2.05 Å, where Mg had 6 O at 2.16 Å. At a charge of +3, with two unpaired electrons and 39% of the atoms' spin on one Co, it has 6 O at 1.98 Å, where Mg had 6 O at 2.16 Å.", "By these energies the crystal can't form from O₂ at 1000 K and 1 bar (−1.10 eV for O), so the growth that needs the least of that gas is taken, whether or not it is the best.", "At a charge of +1 the defect can capture an electron from the conduction-band bottom, which frees 2.95 eV. The atoms then move, by 0.8 amu^½ Å in mass-weighted distance, and give 0.66 eV to phonons, so the emission peaks at 2.29 eV. Of that relaxation, 0.34 eV is the correction for the cell's size, mostly for the ions' polarisation beyond it. The motion and its forces are only those within the cell. By the forces that set off that motion, the phonons' mean energy is 77 meV, and so the Huang–Rhys factor is 8.6. That makes the band 0.53 eV wide at half its height in the cold, and 0.56 eV at 300 K. The two states' parabolas cross 2.0 eV up, which is the classical barrier to capture without light. Any error in HSE06's gap passes into these energies. Stiff modes rule the phonons' mean energy, so the Huang–Rhys factor is a lower bound. This isn't the light of a transition within Co's own d or f shells, which wasn't calculated. The electron is taken from its band's edge, though by this method it first traps itself in this crystal, by perhaps 0.22 eV, which would lower the zero-phonon line by as much. In our tests in GaN, this method's emission peaks were 0.15 to 0.9 eV too low.", "Where Co has a partly filled d or f shell, its levels are less sure, since r²SCAN misplaces such a shell. That near the valence-band top, and at so high a charge, (+3/+2) may not lie in the gap at all, given the error of the correction for the cell's size.", "With the Fermi level less than 1.13 eV above the valence-band top its energy is below zero, so it would form until it had pushed the Fermi level back.", "The level (+3/+2) lies inside r²SCAN's own valence band, and would leave the gap if it moved with that edge to HSE06's. The level (+2/+1) lies inside r²SCAN's own valence band, and would leave the gap if it moved with that edge to HSE06's. By this method, the last hole at a charge of +3 and +2 is bound hardly more deeply, if at all, than one that traps itself in the perfect crystal, which gains 0.76 eV with its self-interaction avoided. So it may belong or pass to the host, and those charges may not be stable. Only the nearest neighbours are listed, so longer bonds may be left out. HSE06 often makes so wide a gap too narrow, by a few tenths of an eV or, in the widest, by over 2 eV, so levels may lie further from one edge or both than is given, and one just inside the true gap may be missed. The edges' error also passes into the formation energies of charged states, and of those with a shallow or localised carrier."]}, "run_times": {"this_property": ["Our DFT code, r²SCAN single point (18 atoms, 75 k-points): 8 s on 4 vCPUs (Intel Xeon Platinum 8488C).", "Our DFT code, HSE06 single point with band energies (18 atoms, 32 k-points, bands at 3 k-points): 45 s on 16 vCPUs (Intel Xeon Platinum 8488C).", "Our DFT code, r²SCAN single point with band energies (18 atoms, 144 k-points, bands at 4 k-points): 15 s on 4 vCPUs (Intel Xeon 6975P-C).", "Our DFT code, r²SCAN DFPT Γ-point phonons, permittivity and Born charges with their ground state (18 atoms, 75 k-points, further k-points of its own for the field's response): 29 s on 16 vCPUs (AMD EPYC).", "pydefect, finite-size charge corrections, 25 runs: 2 to 3 s each on 4 vCPUs (Intel Xeon), summing to 51 s.", "Our DFT code, r²SCAN single point, 6 runs (72 atoms, 1 k-point): from 28 s to 3.4 min (spin-polarised, charged cell) on 4 vCPUs (Intel Xeon), summing to 11 min.", "Its runs, timed or not, include those on the perfect crystal, and any on an element, but not those behind its hull of competing phases."]}}